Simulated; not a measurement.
{"formula": "RbNa2AsO4", "space_group": "I-42m", "property": "refractive index and optical absorption", "method": {"name": "r²SCAN by independent particles, moved to HSE06's gap, without excitons, local fields, phonons or spin–orbit coupling", "program": "dft", "known_error": "In our tests on 54 crystals with direct gaps over 1.2 eV, it missed the refractive index measured below the gap by 3% on average, while Abbe numbers were about a quarter too high, and absorption near the edge was often only half the measured."}, "notes": ["The remaining notes are on the crystal's structure and ground state.", "The gap in r²SCAN is typically 20 to 30% too narrow, by our tests."], "values": {"refractive_index_at_long_wavelengths": 1.59, "electronic_permittivity": 2.53, "refractive_index_at_589_nm": 1.61, "birefringence_at_long_wavelengths": 0.004, "birefringence_at_589_nm": 0.005, "abbe_number": 53, "onset_of_direct_absorption_at_1_per_μm_eV": 5.99, "onset_above_band_gap_eV": 0.53, "onset_of_direct_absorption_at_10_per_μm_eV": 6.47, "direct_absorption_at_589_nm_per_μm": 0, "efficiency_of_an_ideal_solar_cell_0.5_μm_thick_by_direct_absorption_percent": 0.0}, "structure": {"cell": {"a": 5.785, "c": 7.456}, "sites": [["Rb", "2a", 0, 0, 0], ["Na", "4d", 0, 0.5, 0.25], ["As", "2b", 0, 0, 0.5], ["O", "8i", 0.1705, 0.1705, 0.3698]], "relaxed_in": "r²SCAN", "starting_structure": "a calculated one, made by putting other elements into a structure from the Materials Project or the Crystallography Open Database and relaxing it with the learned potential PET-OMat"}, "ground_state": {"method": "r²SCAN", "program": "dft", "energy_above_hull_meV_per_atom": 1, "magnetic_order": "none"}, "notes_on_the_results": {"notes": ["Every transition is moved up by 1.13 eV, which makes the least direct gap 5.55 eV, as in HSE06. The band gap in HSE06 is 5.46 eV, and without phonons nothing is absorbed between the two.", "The transition across r²SCAN's least direct gap, at Γ, is weak: its Kane energy 2|p|²/m is 0.08 eV, as a mean over polarisations (0.12 across c and 0.00 along c). That is summed over the 2 transitions within about 0.03 eV of the lowest. The first transition at that point whose mean Kane energy is 1 eV or more lies 0.41 eV higher.", "Direct absorption that is under 1 per μm, but can still matter in a thick piece, begins at the least direct gap of 5.55 eV.", "Some polarisation reaches 1 per μm at 5.97 eV, and at 6.11 eV all of them do, a spread of 0.15 eV. By axis, it is first reached at 6.11 eV across c and 5.97 eV along c.", "Up to 13 eV, the mean ε₂, smoothed by 0.1 eV, has peaks of 2.2 at 8.5 eV and 2.1 at 10.7 eV.", "The onsets share the error of HSE06's gap. In our tests on crystals other than halides to which it gave 4 to 6 eV, HSE06 missed 14 measured band gaps by 0.4 eV on average, nearly always too narrow, and 28 edges of absorption by as much, either way."]}, "run_times": {"this_property": ["HSE06 single point with band energies (8 atoms, 75 k-points, bands at 4 k-points): 9 s on 16 vCPUs (AMD EPYC).", "r²SCAN single point with independent-particle optics (8 atoms, 5×5×5 k-mesh, 60 bands, k·p interpolation between the k-points): 41 s on 4 vCPUs (AMD EPYC).", "r²SCAN single point with independent-particle optics (8 atoms, 5×5×5 k-mesh, 1 k-point for the optics, 16 empty bands): 12 s on 4 vCPUs (AMD EPYC).", "Together these used 5.9 vCPU-minutes."]}}